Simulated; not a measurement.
{"step": "Rh(cod)(Cp)* → Rh(cyclo[CCHCHCHCH])(cod)* + H*", "covered_by": "NH*, 9 in the cell, or 5.7 a nm²", "abbreviations": {"cod": "1,5-cyclooctadiene, C8H12", "Cp": "cyclopentadienyl, C5H5"}, "face": "Rh(111)", "about": "Part of a network of reactions for the thermal atomic layer deposition of Rh on itself. The slab was cut from the crystal at rev-vdW-DF2's lattice (a = 3.811 Å), and is 6.6 Å thick, with its lowest 50% of atoms held. In rev-vdW-DF2's tests of this slab with Cl, CO and an adatom, a finer k-mesh than the energies' moved an energy of adsorption by up to 0.01 eV (0.6%), a wider cell (where the site was the same) by 0.04 eV (2.1%), and more held layers by 0.06 eV (3.0%), where the percentages are of those energies' mean size. The clean slab has no moment in rev-vdW-DF2, but r²SCAN+rVV10 has a magnetic state that is 3 meV an atom lower, which isn't used.", "method": "Plane-wave PAW DFT in our DFT code. rev-vdW-DF2 made the structures and vibrations, from starts that learned potentials proposed, and r²SCAN+rVV10, optB88-vdW and RPBE are single points on those structures. optB88-vdW is close kin to rev-vdW-DF2, so their agreement shows little. RPBE has no dispersion, so it binds large fragments too weakly, to the slab and to each other. A star marks what is adsorbed. Energies are electronic, with no zero-point energy unless they say so. PET-MAD ran with D3 dispersion. The slab is Rh100, with its lowest 50 atoms held, in a cell of 1.57 nm² by 27.5 Å, with a dipole correction. Its k-mesh is 2×2 shifted for structures and 3×3 for energies, which are extrapolated from a Gaussian smearing of 0.2 eV. Each energy had a search for lower electronic states. rev-vdW-DF2's also tested for a magnet, and the other methods have spin only where it found one. In a bond or a structure the slab's atoms are marked (s) and the layer's (l), and z is from the slab's highest atom under the layer alone. Atoms count as bonded within 1.22 times the sum of their covalent radii plus 0.1 Å, and hollows of different stacking aren't told apart. Wavenumbers are with the slab held still, so by the reduced mass the stretch of a bond to one of its atoms is too low, by up to about half where that atom is much the lighter. The layer is held still too, so the stretch of a heavy atom's bond to one of its light atoms can be several times too low. The layer's copies are spectators, and whatever the equation names is added to them. Every structure has that same count, which stay whole on the slab but are arranged anew, and its energy is taken against the layer alone, as its own search arranged it, which needn't be the lowest way. What is added can squeeze the spectators into the rest of a small cell, which can cost more than on a wide face at this coverage. Only a metal atom that is added, bare or in a complex, may bond to spectators, and not if one of its ligands is their like. Any other bond to one counts as another species, and so as another step. Whether such a layer would form, or last at a process's temperature, isn't tested here. Each reactant and product is at its lowest found, in a cell of its own with the whole layer. But Rh(cod)(Cp)* was sought by landing the free molecule, so a lower form may lie behind a barrier. A path may pass through such a form, and the values still count from the given one.", "the_layer_alone_in_rev-vdW-DF2": {"copies_by_their_bonds": {"N to 3 Rh": 9}}, "search": "The learned potential PET-MAD began 18 scans and 40 guesses with the bonds half made, tried tops in 80 further arrangements of the spectators, and refined the lowest. DFT tried 3 of its lowest paths, and a lower one may exist. Moves between sites, of the spectators too, are taken to be faster than the step.", "known_errors": ["Against 15 barriers of small molecules on Ru, Rh, Ir and NiAl, derived from measurements (three are those of functionals that match molecular beams, one of them RPBE), the mean absolute error was 0.41 eV (46% of the mean size) in rev-vdW-DF2, 0.50 (55%) in r²SCAN+rVV10, 0.35 (39%) in optB88-vdW and 0.16 (18%) in RPBE. On average rev-vdW-DF2 put the 7 from the gas 0.56 eV (77%) too low, the 5 splittings on the surface 0.29 eV (31%) too low and the 3 recombinations 0.28 eV (22%) too high. In rev-vdW-DF2, 29 differences between them of over 0.2 eV (0.87 on average) were 58% off, and 86% had the right sign. So rev-vdW-DF2 missed our pass mark (0.2 eV and 25%, with differences under 50% off and 85% right in sign). RPBE met it. Trends between faces are barely tested. No measured case had a halogen, a precursor or a large ligand, or was on Mo or a silicide.", "In all 26 whole reactions that were checked against tabulated enthalpies (of metal halides, carbonyls and RuO₄), all four methods put the way from the gaseous precursor to the film too far uphill, by a mean 1.6 to 1.9 eV a molecule (47% to 57% of the mean size). Their spread doesn't show this error, and how it's shared among the steps is unknown.", "That check is of clean faces. Among spectators only two values were checked, water's binding among O on Ru and CO's barrier to burning among O on Rh (with 0.44 of a layer, against the measured 0.5), and the mean absolute error was 0.18 eV (20% of the mean size) in rev-vdW-DF2, 0.33 (37%) in r²SCAN+rVV10, 0.18 (21%) in optB88-vdW and 0.27 (30%) in RPBE. These are too few for a pass.", "A lower arrangement may exist. A fragment that is no step's reactant has seldom had such a start.", "Of 161 random states and tops on covered faces, a search twice as long from another seed found one lower by over 0.1 eV for 29 (18%), by 1.12 eV at most, and only a higher one for 25. It found one for 1 of the 2 that had none.", "In 14 random cases with no spin in the narrower cells, VASP's r²SCAN+rVV10 gave the saddles' heights over their two ends within 0.008 eV of this program's on average (1.0% of their mean size), and 0.04 eV at worst."], "outcome": "The top is a saddle that was converged on DFT's forces, with a negative curvature along its mode. DFT relaxations from its two sides gave the structures before and after it. Those could stop at 0.05 eV/Å, so either may be a shelf and no true minimum.", "top_above_the_reactants_eV": {"covered": {"rev-vdW-DF2": 0.87, "r²SCAN+rVV10": 0.75, "optB88-vdW": 0.96, "RPBE": 1.5, "range": "0.75 eV, 74% of their mean size (0.21 eV without RPBE)"}, "clean": {"rev-vdW-DF2": 0.51, "r²SCAN+rVV10": 0.53, "optB88-vdW": 0.46, "RPBE": 0.65}}, "top_above_the_free_molecule_eV": {"covered": {"rev-vdW-DF2": -0.17, "r²SCAN+rVV10": -0.53, "optB88-vdW": -0.28, "RPBE": 1.77, "range": "2.30 eV, 335% of their mean size (0.36 eV without RPBE)", "signs": "differ, but only by RPBE's"}, "clean": {"rev-vdW-DF2": -1.04, "r²SCAN+rVV10": -1.4, "optB88-vdW": -1.05, "RPBE": 0.83}}, "rise_of_the_top_from_the_clean_face_eV": {"rev-vdW-DF2": 0.86, "r²SCAN+rVV10": 0.87, "optB88-vdW": 0.77, "RPBE": 0.94, "range": "0.17 eV, 20% of their mean size (0.10 eV without RPBE)", "signs": "agree"}, "rates": {"about": "By transition-state theory, at kT/h over the highest in free energy of the top and the two sides, with no tunnelling, diffusion or count of equivalent paths. Where two fragments meet, a constant is per site, and is to be multiplied by both coverages. The adsorbate's atoms vibrate harmonically on a rigid slab, with imaginary modes and those under 50 cm⁻¹ raised to that, which understates the entropy of what is loosely bound. They leave out the layer's own vibrations and the entropy of its arrangements. The products apart have no energy here, so no rise to them is counted.", "°C": [200, 300, 400], "forward": {"rev-vdW-DF2_zero_point_change_to_the_top_eV": -0.21, "rev-vdW-DF2_prefactor_over_the_top_at_300_°C_per_s": "2.3e+12", "log10_rate_constant_per_s": {"rev-vdW-DF2": [5.2, 6.5, 7.5], "r²SCAN+rVV10": [6.5, 7.6, 8.4], "optB88-vdW": [4.3, 5.7, 6.8], "RPBE": [-1.4, 1.0, 2.8], "range": [7.9, 6.6, 5.6], "range_without_RPBE": [2.2, 1.9, 1.6]}}, "from_the_gas": {"about": "Of an ideal gas that is trapped at every collision, and then either leaves or takes this step, on 15 sites a nm². It assumes a free way to where the path begins, which may be a ready hole in the layer, so the real chance may be orders of magnitude lower.", "collisions_per_site_and_s_at_10_Pa": [4900.0, 4400.0, 4100.0], "log10_chance_per_collision_if_the_way_in_is_free": {"rev-vdW-DF2": [-2.2, -2.7, -2.9], "r²SCAN+rVV10": [0.0, -0.1, -0.5], "optB88-vdW": [-1.1, -1.7, -2.1], "RPBE": [-22.9, -19.8, -17.5], "range": [22.9, 19.7, 17.0], "range_without_RPBE": [2.2, 2.6, 2.4]}}}, "in_rev-vdW-DF2": {"apart": {"Rh(cod)(Cp)*": "it lies clear of the slab"}, "along_the_path": {"before": {"eV_against_the_top_on_the_structures_mesh": -0.23, "parting_C30–H31_Å": 1.13, "bonded": "C to 1 Rh; H to 1 Rh"}, "top": {"eV_against_the_top_on_the_structures_mesh": 0.0, "parting_C30–H31_Å": 1.58, "bonded": "C to 1 Rh; H to 2 Rh"}, "after": {"eV_against_the_top_on_the_structures_mesh": -0.23, "parting_C30–H31_Å": 2.26, "bonded": "C to 1 Rh; H to 3 Rh"}}, "at_the_top": {"bonds_to_the_slab_Å": {"C30–Rh(s)": [2.07], "H31–Rh(s)": [1.71, 1.99]}, "own_bonds_Å": {"Rh1–C2": 2.13, "Rh1–C4": 2.12, "C2–C4": 1.42, "C4–C6": 1.52, "C6–C9": 1.54, "Rh1–C12": 2.13, "C9–C12": 1.53, "Rh1–C14": 2.12, "C12–C14": 1.43, "C14–C16": 1.51, "C2–C19": 1.52, "C16–C19": 1.54, "Rh1–C22": 2.19, "Rh1–C24": 2.25, "C22–C24": 1.44, "Rh1–C26": 2.27, "C24–C26": 1.42, "Rh1–C28": 2.28, "C26–C28": 1.44, "Rh1–C30": 2.35, "C22–C30": 1.45, "C28–C30": 1.43}, "bader_charge_e": -0.15, "bader_charges_e": {"Rh1": 0.5, "C2": -0.1, "C4": -0.08, "C6": 0.06, "C9": 0.06, "C12": -0.09, "C14": -0.08, "C16": 0.04, "C19": 0.04, "C22": -0.12, "C24": -0.1, "C26": -0.11, "C28": -0.11, "C30": -0.17}, "work_function_eV": {"the_layer_alone": 3.68, "with_it": 3.59}, "wavenumbers_cm-1": "741i 36 43 53 64 68 94 130 170 182 188 208 251 270 297 320 344 369 387 389 394 465 477 500 563 581 587 678 689 753 765 789 802 807 811 820 824 854 857 860 876 889 940 958 963 982 991 994 995 1034 1058 1073 1094 1141 1157 1161 1168 1194 1219 1227 1264 1281 1283 1285 1311 1317 1343 1345 1349 1354 1397 1408 1422 1432 1436 1443 1461 2849 2882 2903 2930 2948 2951 2963 2973 2981 2985 3002 3024 3101 3111 3122 3136", "to_the_nearest_spectators_Å": ["H20–H(l) 2.14", "H15–H(l) 2.18", "H3–H(l) 2.19"], "structure_Å": "Rh1 0.00 0.00 3.96; C2 -1.49 -1.46 3.55; H3 -1.23 -1.93 2.59; C4 -0.75 -1.84 4.70; H5 0.02 -2.61 4.57; C6 -1.26 -1.70 6.12; H7 -0.40 -1.86 6.80; H8 -1.99 -2.50 6.36; C9 -1.86 -0.31 6.40; H10 -2.95 -0.31 6.22; H11 -1.73 -0.06 7.46; C12 -1.21 0.77 5.54; H13 -0.62 1.51 6.10; C14 -1.73 1.19 4.28; H15 -1.53 2.23 4.00; C16 -2.95 0.59 3.62; H17 -2.97 0.94 2.57; H18 -3.89 0.98 4.09; C19 -2.92 -0.94 3.61; H20 -3.45 -1.32 2.72; H21 -3.44 -1.36 4.48; C22 1.79 -0.78 2.97; H23 1.86 -1.82 2.64; C24 2.22 -0.27 4.24; H25 2.63 -0.85 5.07; C26 1.95 1.13 4.24; H27 2.11 1.82 5.07; C28 1.41 1.48 2.95; H29 1.14 2.48 2.63; C30 1.41 0.32 2.10; H31 0.14 0.08 1.20; Rh(s) 1.36 0.29 0.04; Rh(s) -1.30 0.25 -0.17; H(l) -5.32 -0.45 2.15; H(l) -1.11 3.34 2.17; H(l) 0.09 -3.61 2.12"}}, "notes": ["Rh(cod)(Cp)* is bound differently on the clean face (C to 1 Rh (×5)), so the two faces' values are of unlike states.", "In RPBE the reactant lies above the free molecule at this structure, so barriers and rates from that state mean little there."], "doubts": ["The barrier to getting through the layer from the gas has no estimate here, and may be what limits this step."], "run_times": ["a search for a fragment's layers with the learned potential PET-MAD (162 atoms): 2,649 s on 16 vCPUs (AMD EPYC).", "anneals by molecular dynamics, and relaxations with a learned potential, and not DFT (118 atoms): 111 s on one shared H100.", "relaxations with a learned potential, and not DFT (118 atoms): 1 s on one shared H100.", "rev-vdW-DF2 relaxation of a slab in our DFT code, 4 runs (118 atoms): 83 to 121 s each on 16 vCPUs (AMD EPYC).", "rev-vdW-DF2 single point on a slab in our DFT code, with a search for lower electronic states, 4 runs (118 to 149 atoms): 78 to 1,506 s each on 16 vCPUs (AMD EPYC).", "a search for a fragment's poses with the learned potential PET-MAD (131 atoms): 1,422 s on 16 vCPUs (AMD EPYC).", "a search for a step's saddles with the learned potential PET-MAD, 2 runs (131 to 149 atoms): 1,804 to 2,359 s each on 16 vCPUs (AMD EPYC).", "a search for a fragment's poses among spectators with the learned potential PET-MAD (149 atoms): 776 s on 16 vCPUs (AMD EPYC).", "rev-vdW-DF2 search for a saddle and its ends in our DFT code, with the learned potential PET-MAD choosing the steps (149 atoms): 1,730 s on 16 vCPUs (AMD EPYC).", "r²SCAN+rVV10 single point on a slab in our DFT code, with a search for lower electronic states, 2 runs (118 to 149 atoms): 411 to 430 s each on 16 vCPUs (AMD EPYC).", "optB88-vdW single point on a slab in our DFT code, with a search for lower electronic states, 2 runs (118 to 149 atoms): 148 to 158 s each on 16 vCPUs (AMD EPYC).", "RPBE single point on a slab in our DFT code, with a search for lower electronic states, 2 runs (118 to 149 atoms): 116 to 127 s each on 16 vCPUs (AMD EPYC).", "rev-vdW-DF2 force constants of an adsorbate by finite differences in our DFT code, 6 runs (149 atoms): 1,225 to 4,250 s each on 16 vCPUs (AMD EPYC, Intel Xeon)."]}